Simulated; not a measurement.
{"formula": "Fr2Tl3F5", "space_group": "C2/m", "property": "spin–orbit splittings at the band edges", "method": {"name": "r²SCAN with spin–orbit coupling", "program": "dft", "known_error": "In our tests on 11 semiconductors with no atom heavier than tellurium, r²SCAN's split-off energies were typically 5% under the measured ones (in Carrier and Wei, arXiv:cond-mat/0403409), while its gaps are usually too narrow, and its spin splittings have had only one test against measurement (Sakano et al., arXiv:1205.3005)."}, "notes": ["The bands, and so the gap, were made self-consistent with spin–orbit coupling, with no atom moved.", "The crystal has an inversion, which with time reversal keeps every level twofold, so no band's spins are split.", "Coordinates of k are in the reciprocal axes of the conventional cell.", "The remaining notes are on the crystal's structure and ground state.", "Nearly all the compounds of Fr from which the hull is built are copies of like elements' compounds, so a missing competing phase is likelier than usual.", "Without spin–orbit coupling, the gap in r²SCAN of a halide of Tl or Pb is typically about 10% too narrow.", "With spin–orbit coupling a gap in r²SCAN is usually too narrow, so it needn't be nearer the real one than the gap without."], "structure": {"cell": {"a": 14.37, "b": 4.094, "c": 10.365, "beta": 125.42}, "sites": [["Fr", "4i", 0.1737, 0, 0.7674], ["Tl", "2a", 0, 0, 0], ["Tl", "4i", 0.3873, 0, 0.6287], ["F", "2d", 0, 0.5, 0.5], ["F", "4i", 0.1951, 0, 0.3009], ["F", "4i", 0.4135, 0, 0.0925]], "relaxed_in": "r²SCAN", "starting_structure": "a guess, made by putting other elements into another crystal's structure, with its cell estimated from like compounds, by learned potentials and a fit to DFT's volumes"}, "values": {"r²SCAN_gap_without_the_coupling_eV": 3.05, "r²SCAN_gap_with_the_coupling_eV": 2.89, "valence_top_at": "zone-boundary point k = (0.5, 0.5, 0)", "conduction_bottom_at": "zone-boundary point k = (0.5, 0.5, 0)", "valence_spin_splitting_meV": 0, "valence_spin_splitting_coefficient_α_eV_Å": 0, "conduction_spin_splitting_meV": 0, "conduction_spin_splitting_coefficient_α_eV_Å": 0}, "ground_state": {"method": "r²SCAN", "program": "dft", "energy_above_hull_meV_per_atom": 43, "magnetic_order": "none"}, "notes_on_the_results": {"notes": ["Without the coupling, neither edge is a threefold level that lies clear of the other bands, so no split-off energy is given."]}, "run_times": {"this_property": ["r²SCAN+SOC single point with band energies (10 atoms, 40 k-points, with a search for the band edges over many further k-points): 3.7 min on 16 vCPUs (Intel Xeon)."]}}